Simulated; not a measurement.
{"material": "amorphous Hf₇₄Si₂₆ oxide", "family": "amorphous high-κ oxides", "design": {"base": "Hf", "second": "Si", "second_percent": 26, "third": null, "third_percent": 0, "fourth": null, "fourth_percent": 0, "nitrogen": 0}, "nominal_atomic_percent": {"Hf": 24.67, "O": 66.67, "Si": 8.67}, "method": "One cell of this glass, which learned potentials quenched from the melt and DFT then relaxed. One cell's values scatter about the glass's. Springs kept the hot anions from pairing. So fast a quench leaves more disorder than a real glass has, and the composition may really crystallise or unmix. VASP then calculated the cells in r²SCAN+rVV10 at one k-point, without spin. A learned potential proposes how the ions follow a strain or a field, and directions in which it slides are pinned. That can leave one cell's modulus a fifth too high. The moduli are Voigt's averages, an upper bound. Neighbours are counted within 1.32 times the cation's usual distance to its three nearest anions, and their means are over the cations. The mean bond length averages each kind of bond's median. The formation energy is from the elements' crystals and molecules, with no correction. The electrons' responses are plain r²SCAN's. The spectrum is of independent electrons on a finer mesh, with the empty bands raised by HSE06's shift. Tauc's line is fitted where α is 30,000 to 200,000 per cm, and no gap is given where it ends well below the cells' lowest transitions. The index is at 633 nm, from ε∞ in a finite field, with that spectrum's dispersion.", "check_against_measurements": {"summary": "Against measurements on dense films and bulk glasses of oxides and oxynitrides, this method's mean error, and its root-mean-square error in a change, were: density 1% low and 5% (45 cases); Young's modulus 18% low and 21% (29 cases); index 1% high and 3% (34 cases); dielectric constant κ 3% low and 37% (76 cases); Tauc gap 13% low and 23% (31 cases, and 1 with no value). Over amorphous materials of all sorts, they were 1% high and 2% for 50 bond lengths, and 1% high and 13% for 53 coordination numbers. No formation energy or thermal conductivity was compared.", "properties": {"density": {"bar": "met", "least_change_taken_as_resolved": "12%"}, "Young's modulus": {"bar": "missed, with an error in a change of 21% (23% among films), against a bar of 11% and 64% for predicting no change", "least_change_taken_as_resolved": "26%"}, "refractive index": {"bar": "missed, with an error in a change of 4.1% among films, against a bar of 3.5% and 19% for predicting no change", "least_change_taken_as_resolved": "7%"}, "dielectric constant κ": {"bar": "missed, with an error in a change of 37% (45% among films), against a bar of 15% and 90% for predicting no change", "least_change_taken_as_resolved": "57%"}, "Tauc gap": {"bar": "missed, with an error in a change of 23%, against a bar of 9% and 39% for predicting no change", "least_change_taken_as_resolved": "26%"}, "mean bond length": {"bar": "missed, with an error in a change of 2.7% among films, against a bar of 2% and 22% for predicting no change", "least_change_taken_as_resolved": "4%"}, "mean coordination number": {"bar": "missed, with an error in a change of 13% (15% among films), against a bar of 10% and 69% for predicting no change", "least_change_taken_as_resolved": "17%"}}}, "atoms_in_the_cell": {"Hf": 25, "O": 68, "Si": 9}, "density_g_per_cm3": 7.486, "youngs_modulus_gpa": 127.082, "mean_coordination": 5.735, "mean_bond_length_angstrom": 2.012, "formation_energy_ev_per_atom": -3.511, "static_dielectric_constant": 15.239, "refractive_index": 1.936, "tauc_gap_ev": 5.653, "bulk_modulus_gpa": 94.381, "shear_modulus_gpa": 49.813, "electronic_dielectric_constant": 3.653, "hse06_gap_between_levels_at_gamma_ev": 5.664, "failures": [], "structure_from_the_learned_potential": {"cubic_cell_side_angstrom": 10.913, "positions_angstrom": {"Hf": [[4.875, 8.967, 5.099], [3.96, 2.056, 10.439], [0.004, 5.699, 5.355], [1.849, 10.316, 0.007], [8.131, 5.543, 9.941], [1.899, 8.265, 3.292], [3.484, 0.227, 2.939], [8.089, 8.18, 4.502], [6.461, 1.557, 4.449], [3.191, 6.386, 5.923], [5.875, 10.822, 7.837], [8.991, 0.986, 6.866], [9.934, 6.391, 1.732], [2.765, 0.351, 7.557], [2.441, 2.991, 5.01], [6.739, 7.252, 7.345], [4.635, 4.025, 3.219], [2.405, 6.126, 0.049], [6.578, 10.078, 2.205], [4.924, 7.411, 2.104], [10.013, 2.565, 3.988], [10.36, 10.126, 2.192], [7.599, 5.094, 3.903], [7.417, 8.524, 10.18], [9.485, 2.834, 1.027]], "O": [[4.448, 5.936, 0.425], [1.802, 7.967, 10.271], [4.727, 3.789, 9.717], [7.665, 10.37, 0.327], [4.912, 7.269, 6.513], [5.646, 1.004, 10.848], [6.354, 8.202, 0.898], [4.564, 9.657, 1.932], [2.309, 9.763, 8.903], [8.51, 9.538, 2.982], [8.561, 7.991, 8.195], [4.298, 10.208, 6.676], [3.025, 9.666, 4.262], [8.405, 1.888, 4.966], [0.541, 3.654, 4.964], [4.421, 1.021, 8.669], [0.014, 8.057, 2.149], [2.748, 2.096, 6.65], [5.774, 5.669, 2.875], [10.547, 0.888, 8.245], [7.98, 2.176, 0.008], [2.898, 7.388, 1.737], [0.896, 3.188, 8.346], [10.308, 5.156, 7.537], [8.678, 3.688, 2.842], [1.805, 1.116, 4.099], [1.001, 5.571, 1.367], [0.291, 9.79, 4.069], [10.442, 5.66, 3.526], [8.849, 7.207, 10.881], [6.837, 4.765, 0.212], [10.592, 1.112, 5.445], [8.839, 2.888, 7.605], [7.773, 5.274, 7.843], [1.786, 9.972, 2.037], [8.292, 6.772, 2.926], [1.416, 5.614, 9.29], [7.284, 6.465, 5.391], [1.729, 5.059, 6.684], [1.501, 10.374, 6.329], [6.221, 8.388, 3.536], [6.285, 3.591, 4.359], [4.203, 2.08, 3.852], [10.745, 2.289, 10.567], [2.414, 3.833, 0.334], [9.518, 4.776, 0.368], [5.377, 10.717, 4.098], [6.615, 6.777, 9.408], [1.976, 1.203, 9.538], [6.831, 0.807, 6.376], [6.163, 9.035, 8.641], [4.873, 3.406, 1.29], [2.604, 7.428, 7.597], [3.779, 4.589, 5.123], [6.847, 8.917, 5.995], [0.331, 3.163, 2.201], [1.487, 7.001, 4.897], [6.938, 1.064, 2.615], [9.872, 1.153, 2.477], [3.866, 7.376, 4.119], [2.59, 4.093, 2.966], [9.749, 7.499, 5.84], [8.996, 4.521, 5.47], [9.327, 9.906, 6.595], [0.196, 8.334, 8.067], [7.535, 0.562, 8.891], [10.878, 10.363, 0.245], [3.057, 0.897, 0.971]], "Si": [[0.861, 0.074, 5.017], [5.26, 4.521, 0.132], [9.761, 8.486, 7.202], [0.934, 4.735, 8.073], [1.718, 8.255, 8.618], [1.569, 4.025, 1.707], [8.879, 4.364, 7.088], [7.213, 0.873, 10.468], [0.462, 1.874, 9.181]]}}, "structure_relaxed_by_dft": {"cubic_cell_side_angstrom": 10.878, "positions_angstrom": {"Hf": [[4.833, 8.928, 5.051], [4.059, 1.96, 10.399], [10.82, 5.651, 5.342], [1.856, 10.267, 0.004], [8.116, 5.509, 9.901], [1.881, 8.241, 3.259], [3.482, 0.249, 2.934], [8.05, 8.212, 4.513], [6.451, 1.584, 4.425], [3.135, 6.364, 5.873], [5.894, 10.677, 7.729], [8.989, 0.973, 6.815], [9.852, 6.413, 1.704], [2.779, 0.354, 7.539], [2.454, 2.976, 5.0], [6.666, 7.19, 7.334], [4.656, 4.054, 3.234], [2.384, 6.123, 0.1], [6.565, 10.079, 2.178], [4.936, 7.414, 2.061], [9.985, 2.582, 3.962], [10.312, 10.106, 2.165], [7.672, 5.13, 3.853], [7.419, 8.529, 10.099], [9.42, 2.805, 1.017]], "O": [[4.445, 5.914, 0.401], [1.801, 7.982, 10.266], [4.751, 3.722, 9.691], [7.803, 10.325, 0.389], [4.879, 7.208, 6.432], [5.719, 0.875, 10.858], [6.329, 8.253, 0.853], [4.534, 9.62, 1.942], [2.301, 9.737, 8.863], [8.468, 9.576, 3.021], [8.512, 7.948, 8.148], [4.27, 10.168, 6.619], [2.999, 9.641, 4.246], [8.399, 1.839, 4.932], [0.563, 3.668, 4.931], [4.494, 0.933, 8.645], [10.873, 8.043, 2.172], [2.739, 2.117, 6.673], [5.778, 5.683, 2.844], [10.564, 0.893, 8.203], [7.994, 2.172, 10.722], [2.903, 7.394, 1.703], [0.886, 3.224, 8.391], [10.215, 5.128, 7.534], [8.589, 3.602, 2.799], [1.816, 1.126, 4.083], [0.974, 5.632, 1.49], [0.282, 9.774, 4.05], [10.089, 5.573, 3.561], [8.825, 7.197, 10.838], [6.839, 4.725, 0.233], [10.591, 1.143, 5.431], [8.773, 2.83, 7.647], [7.68, 5.221, 7.815], [1.765, 9.97, 2.028], [8.203, 6.863, 2.848], [1.33, 5.697, 9.291], [7.311, 6.475, 5.368], [1.675, 5.088, 6.696], [1.507, 10.344, 6.317], [6.191, 8.381, 3.525], [6.312, 3.625, 4.336], [4.215, 2.094, 3.872], [10.761, 2.223, 10.593], [2.369, 3.947, 0.358], [9.505, 4.76, 0.371], [5.367, 10.703, 4.077], [6.614, 6.737, 9.414], [2.027, 1.21, 9.502], [6.826, 0.84, 6.358], [6.08, 8.896, 8.589], [4.859, 3.377, 1.303], [2.582, 7.427, 7.548], [3.772, 4.577, 5.129], [6.775, 8.926, 6.018], [0.296, 3.199, 2.209], [1.428, 6.887, 4.773], [6.918, 1.109, 2.577], [9.859, 1.164, 2.445], [3.809, 7.351, 4.078], [2.593, 4.068, 2.983], [9.738, 7.464, 5.821], [8.935, 4.422, 5.48], [9.28, 9.854, 6.52], [0.172, 8.322, 8.072], [7.565, 0.311, 8.872], [10.845, 10.302, 0.215], [3.094, 0.9, 0.972]], "Si": [[0.872, 0.077, 5.001], [5.254, 4.487, 0.145], [9.726, 8.448, 7.171], [0.891, 4.767, 8.089], [1.703, 8.227, 8.603], [1.541, 4.068, 1.748], [8.797, 4.297, 7.092], [7.285, 0.791, 10.417], [0.494, 1.867, 9.18]]}}, "run_times": ["melt and quench on the learned potential PET-MAD-S 1.6, 6 runs (99 to 102 atoms): 3,770 to 7,107 s each on 4 vCPUs (AMD EPYC, Intel Xeon).", "r²SCAN+rVV10 relaxation in VASP, 6 runs (99 to 102 atoms): 357 to 834 s each on 16 vCPUs (AMD EPYC, Intel Xeon).", "r²SCAN response to a field in VASP, 4 runs (99 to 102 atoms): 1,188 to 1,568 s each on 16 vCPUs (AMD EPYC, Intel Xeon).", "r²SCAN+rVV10 force constants in VASP, 4 runs (99 to 102 atoms): 499 to 598 s each on 16 vCPUs (AMD EPYC, Intel Xeon).", "r²SCAN+rVV10 elastic constants in VASP, 6 runs (99 to 102 atoms): 722 to 1,341 s each on 16 vCPUs (AMD EPYC, Intel Xeon).", "HSE06 levels in VASP, 4 runs (99 to 102 atoms): 224 to 333 s each on 16 vCPUs (AMD EPYC, Intel Xeon).", "r²SCAN optical spectrum in VASP, 4 runs (99 to 102 atoms): 424 to 1,072 s each on 16 vCPUs (AMD EPYC, Intel Xeon)."]}